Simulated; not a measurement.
{"formula": "Mn2FeRh3", "space_group": "P4/mmm", "property": "magnetic moments under pressure", "method": {"name": "r²SCAN, from cells of slightly less and more volume with the shape and atoms relaxed, at 0 K", "program": "dft", "known_error": "In our tests of r²SCAN on three strongly magnetic metals, the net moment's fall with pressure was within 12% of the measured one in two of them, but three times too small in YFe₂, and in 29 crystals whose d ln m/d ln V was 1 or more, another meta-GGA found no magnetic order in half, and typically differed by a factor of two in the rest."}, "notes": ["r²SCAN can give V, Cr or Mn moments that are too large, or that the real metal lacks, and may then make it far too soft. In one test, on ten metals in which a third or more of the atoms were of those elements and had at least 1 μB, three bulk moduli were 24 to 43% below the measured ones, and the rest within 18%.", "The remaining notes are on the crystal's structure and ground state.", "r²SCAN puts the magnetic metals Cr, Fe and Co too low in energy beside many of their compounds, so one that has been made can seem unstable, most of all where that element is among its competing phases.", "r²SCAN can give a metal moments that are too large, or that the real one lacks, and can choose the wrong order.", "r²SCAN's large moments on Mn made several metals' volumes over 5% too large in our tests."], "caution": "The crystal's structure or ground state is in some doubt; see the notes after the results.", "structure": {"cell": {"a": 3.019, "c": 9.082}, "sites": [["Mn", "2g", 0, 0, 0.3341], ["Fe", "1a", 0, 0, 0], ["Rh", "1d", 0.5, 0.5, 0.5], ["Rh", "2h", 0.5, 0.5, 0.1601]], "relaxed_in": "r²SCAN", "starting_structure": "a guess, made by putting other elements into another crystal's structure, and relaxing or resizing it with learned potentials"}, "values": {"log_moment_slope_with_log_volume": 0.29, "hydrostatic_bulk_modulus_GPa": 190}, "ground_state": {"method": "r²SCAN", "program": "dft", "energy_above_hull_meV_per_atom": 6, "magnetic_order": "ferromagnetic"}, "notes_on_the_results": {"notes": ["With 2% less and more volume (steps of 0.02 in ln V), and the shape and atoms relaxed, in the same magnetic order, the pressure changes by +4.03 and −3.57 GPa, which is a bulk modulus of 190 GPa. Each 1% of volume changes a by 0.31% and c by 0.37%.", "The integral of the spin density's size, which is 2.33 μB per atom, changes by −0.53% when squeezed and by +0.62% when stretched, so d ln m/d ln V is 0.29. The net moment changes by −0.050 and +0.071 μB per formula unit.", "The remaining notes are on the crystal's structure and ground state.", "The ground state leaves out spin–orbit coupling, which is strong on Rh, and can change or remove the moments, and with them the order and any gap."]}, "run_times": {"this_property": ["r²SCAN relaxation in a fixed cell, 5 runs (6 atoms, 1,024 k-points, spin-polarised): from 11 s (1 step) to 23 s (2 steps) on 16 vCPUs (Intel Xeon), summing to 83 s."]}}